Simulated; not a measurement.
{"formula": "Y2IrAgC", "space_group": "P4/mmm", "property": "surface energy and work function", "of": {"face": "(0 0 1)", "terminations": ["IrAg, with Y2C at 1.92 Å beneath it as cut", "Y2C, with IrAg at 1.92 Å beneath it as cut"]}, "method": {"name": "r²SCAN on a slab", "program": "dft", "known_error": "In our r²SCAN tests, work functions were 0.2 eV too low on average and up to 0.7 (37 faces of 16 crystals), and five elements' mean surface energies within 21% of measurement; compounds' are untested."}, "notes": ["The surface stress is rough: in our test on one face of a metal, it went from 0.8 to 1.9 N/m with the mesh and the thickness.", "The cut breaks 15.9 Y–Ag (3.16 Å), 15.9 Y–Ir (3.16 Å) and 4.0 Ir–C (1.92 Å) bonds per nm², for the two new faces together.", "The slab's two sides differ, so its energy and stress are their means, and any pair of numbers is in the order of the terminations.", "The slab is bare and stoichiometric. A learned potential (PET-OMat) chose its cut and starting positions, from which r²SCAN relaxed it, with its middle held. A reconstruction may have been missed, and no other thickness was tried.", "The values leave out spin–orbit coupling."], "structure": {"cell": {"a": 5.016, "c": 3.849}, "sites": [["Y", "2e", 0, 0.5, 0.5], ["Ir", "1a", 0, 0, 0], ["Ag", "1c", 0.5, 0.5, 0], ["C", "1b", 0, 0, 0.5]], "relaxed_in": "r²SCAN", "starting_structure": "a calculated one from the Open Quantum Materials Database", "slab": {"atoms": 20, "thickness_A": 15.4, "surface_cell": {"a": 5.02, "b": 5.02, "gamma": 90.0}}}, "values": {"mean_surface_energy_J_per_m2": 2.08, "work_function_eV": [3.72, 3.34], "mean_tensile_surface_stress_averaged_over_directions_N_per_m": 1.1, "outer_atoms_move_out_from_slab_middle_A": [{"Ir": -0.17, "Ag": -0.03}, {"Y": -0.15, "C": 0.1}]}, "ground_state": {"method": "r²SCAN", "program": "dft", "energy_above_hull_meV_per_atom": 0, "magnetic_order": "none"}, "notes_on_the_results": {"notes": ["Another cut of this face gives 2.03 J/m²."]}, "run_times": {"this_property": ["The learned potential PET-OMat, first guess at the structure, which DFT may not use (5 atoms): 10 s on 4 vCPUs (AMD EPYC).", "The learned potential PET-OMat, screening and relaxations of candidate slabs, 3 runs (at most 112 atoms): from 65 s (1 face) to 5.3 min (12 faces) on 16 vCPUs (AMD EPYC), summing to 7.9 min.", "r²SCAN relaxation in a fixed cell, 5 runs (cell with vacuum): from 19 s (20 atoms, 60 k-points, 4 steps) to 2.0 min (40 atoms, 32 k-points, 6 steps) on 16 vCPUs, summing to 4.7 min.", "r²SCAN single point, 6 runs: from 15 s (10 atoms, 1,122 k-points) to 1.9 min (40 atoms, 66 k-points, cell with vacuum) on 16 vCPUs, summing to 4.1 min.", "r²SCAN single point, 3 runs (5 atoms): from 8 s (2,057 k-points) to 36 s (2,280 k-points) on 4 vCPUs, summing to 55 s.", "Together these used 4.5 vCPU-hours.", "These runs were for 5 cuts of its faces together."]}}